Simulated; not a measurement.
{"formula": "Cu2MnSnSe3S", "space_group": "Cm", "property": "magnetic ground state among collinear orders", "method": {"name": "r²SCAN", "program": "dft", "known_error": "On insulators without a U in our tests, it told rightly whether a magnet has a net moment or is an antiferromagnet in 124 of 135, missed measured ordered moments by 0.4 μB on average, and gave an order to 9 of 22 that really have none. Its competing phases and elements may have used one too. Put on one zero, their energies agreed within 0.13 meV per atom in nine of ten, but about one magnetic run in fifty ended in another state."}, "notes": ["The moments are spins alone, and a site's is that within a sphere whose radius is about 0.4 of its atom's shortest bond.", "The values with spin–orbit coupling rest on a further run, with no atom moved and the spins started along c. All the others leave it out."], "caution": "Some of these results are doubtful; see the notes after them.", "structure": {"cell": {"a": 8.043, "b": 8.057, "c": 6.906, "beta": 125.44}, "sites": [["Cu", "4b", 0, 0.2359, 0], ["Mn", "2a", 0.4776, 0, 0.4737], ["Sn", "2a", 0.9967, 0, 0.4867], ["Se", "2a", 0.604, 0, 0.211], ["Se", "4b", 0.1295, 0.2557, 0.7594], ["S", "2a", 0.1092, 0, 0.2205]], "relaxed_in": "r²SCAN", "starting_structure": "a calculated one from the Open Quantum Materials Database"}, "values": {"magnetic_order": "antiferromagnetic", "kind_of_order_is_decided_in_this_method": true, "net_moment_μB_per_formula_unit": 0.0, "site_moments_μB": {"Mn": [4.17, -4.17]}, "with_spin_orbit": {"sizes_of_spin_moments_μB": {"Mn": 4.17}}, "without_it_on_the_same_k_points": {"sizes_of_spin_moments_μB": {"Mn": 4.17}}, "list_of_orders": [{"order": "the ground state's order (spins opposed in half of the Mn–Mn pairs at 5.69 Å and half at 6.92 Å)", "energy_meV_per_magnetic_atom": -12.8}, {"order": "spins opposed in all of the Mn–Mn pairs at 5.69 Å and half at 6.92 Å", "energy_meV_per_magnetic_atom": -5.5}, {"order": "spins opposed in none of the Mn–Mn pairs at 5.69 Å and all at 6.92 Å", "energy_meV_per_magnetic_atom": -4.0}, {"order": "parallel spins", "energy_meV_per_magnetic_atom": 0}]}, "ground_state": {"method": "r²SCAN", "program": "dft", "energy_above_hull_meV_per_atom": 30}, "notes_on_the_results": {"notes": ["By their coarse meshes of k-points, the list's energies can be several meV off.", "Spins are opposed in half of the Mn–Mn pairs at 5.69 Å and in half at 6.92 Å. The spins form alternating (110) layers, 5.1 Å apart.", "This is the lowest state found from six collinear starts. The list's distances and energies, per Mn, are from rougher runs with fewer k-points, on the structure relaxed from parallel spins. With the full k-points, and relaxed only where that promised a gain, this state lies 12.8 meV per Mn below parallel spins. Relaxing this order promised next to no gain, so its structure is the one to which the parallel start relaxed.", "Calculated moments can open a gap as narrow as this crystal's in one that is really a metal, as r²SCAN's do in TaSe₂, though a real gap may also be wider."]}}